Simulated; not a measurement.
{"step": "CCCCO* → CCC* + CO*", "face": "Mo(110)", "about": "Part of a network of reactions for the thermal atomic layer deposition of Mo on itself. The slab was cut from the crystal at rev-vdW-DF2's lattice (a = 3.149 Å), and is 6.7 Å thick, with its lowest 50% of atoms held. In rev-vdW-DF2's tests of this slab with Cl, CO and an adatom, a finer k-mesh than the energies' moved an energy of adsorption by up to 0.03 eV (1.5%), a wider cell (where the site was the same) by 0.02 eV (0.8%), and more held layers by 0.02 eV (0.9%), where the percentages are of those energies' mean size. ", "method": "Plane-wave PAW DFT in our DFT code. rev-vdW-DF2 made the structures and vibrations, from starts that learned potentials proposed, and r²SCAN+rVV10, optB88-vdW and RPBE are single points on those structures. optB88-vdW is close kin to rev-vdW-DF2, so their agreement shows little, and RPBE has no dispersion, so it binds large fragments too weakly. A star marks what is adsorbed. Each fragment is alone in its cell on a clean face, where a film that grows is crowded and rough. Energies are electronic, with no zero-point energy unless they say so. The slab is Mo64, with its lowest 32 atoms held, in a cell of 1.12 nm² by 22.5 Å, with a dipole correction. Its k-mesh is 2×2 shifted for structures and 3×3 for energies, which are extrapolated from a Gaussian smearing of 0.2 eV. Each energy had a search for lower electronic states. rev-vdW-DF2's also tested for a magnet, and the other methods have spin only where it found one. Wavenumbers are with the slab held still, so by the reduced mass the stretch of a bond to one of its atoms is too low, by up to about half where that atom is much the lighter. Reactants and products are each at their lowest found, and apart, from runs that aren't among those timed here. Atoms count as bonded within 1.22 times the sum of their covalent radii plus 0.1 Å, and hollows of different stacking aren't told apart.", "search": "The learned potential PET-MAD began 18 scans and 40 guesses with the bonds half made, and refined the lowest, which it also tried at 24 other places. Another learned potential climbed from 32 copies of the lowest tops. DFT tried 4 of the lowest paths, and a lower one may exist. Moves between sites and conformers are taken to be faster than the step. One calculator jumped between all these structures, which is the likely cause of any warning on its trajectory's energy.", "known_errors": ["Against 15 barriers of small molecules on Ru, Rh, Ir and NiAl, derived from measurements (three are those of functionals that match molecular beams, one of them RPBE), the mean absolute error was 0.41 eV (46% of the mean size) in rev-vdW-DF2, 0.50 (55%) in r²SCAN+rVV10, 0.35 (39%) in optB88-vdW and 0.16 (18%) in RPBE. On average rev-vdW-DF2 put the 7 from the gas 0.56 eV (77%) too low, the 5 splittings on the surface 0.29 eV (31%) too low and the 3 recombinations 0.28 eV (22%) too high. In rev-vdW-DF2, 29 differences between them of over 0.2 eV (0.87 on average) were 58% off, and 86% had the right sign. So rev-vdW-DF2 missed our pass mark (0.2 eV and 25%, with differences under 50% off and 85% right in sign). RPBE met it. Trends between faces are barely tested. No measured case had a halogen, a precursor or a large ligand, or was on Mo or a silicide.", "No measured case had B, Si, P, a bare cluster or a C–C scission, and the error in an energy of formation grows with each atom.", "A random 162 steps were searched again on PET-MAD alone, about three times as hard and from another seed. In rev-vdW-DF2 its top was over 0.1 eV lower (about 14% of a typical barrier) in 24, and that much higher in 11. Only 10 of the lower ones were converged saddles that lead to the products, and those were at most 0.5 eV lower.", "As a test of the program alone, VASP made r²SCAN+rVV10 single points on the same structures for 1099 steps of smaller fragments without spin. Its barriers differed from our DFT code's by a mean 0.004 eV (0.6% of their mean size), and by at most 0.03."], "outcome": "The top is a saddle that was converged on DFT's forces, with a negative curvature along its mode. DFT relaxations from its two sides gave the structures before and after it. Those could stop at 0.05 eV/Å, so either may be a shelf and no true minimum.", "top_above_the_reactants_eV": {"rev-vdW-DF2": 0.63, "r²SCAN+rVV10": 0.69, "optB88-vdW": 0.61, "RPBE": 0.5, "range": "0.19 eV, 31% of their mean size (0.08 eV without RPBE)"}, "reaction_energy_eV": {"rev-vdW-DF2": -0.42, "r²SCAN+rVV10": -0.5, "optB88-vdW": -0.47, "RPBE": -0.5, "range": "0.08 eV, 17% of their mean size (0.08 eV without RPBE)", "signs": "agree"}, "rates": {"about": "By transition-state theory, at kT/h over the highest in free energy of the top and the two sides, with no tunnelling, diffusion or count of equivalent paths. Where two fragments meet, a constant is per site, and is to be multiplied by both coverages. The adsorbate's atoms vibrate harmonically on a rigid slab, with imaginary modes and those under 50 cm⁻¹ raised to that, which understates the entropy of what is loosely bound.", "°C": [200, 300, 400], "forward": {"rev-vdW-DF2_zero_point_change_to_the_top_eV": -0.04, "rev-vdW-DF2_prefactor_over_the_top_at_300_°C_per_s": "1.9e+13", "log10_rate_constant_per_s": {"rev-vdW-DF2": [7.0, 8.1, 8.9], "r²SCAN+rVV10": [6.3, 7.6, 8.5], "optB88-vdW": [7.2, 8.3, 9.1], "RPBE": [8.3, 9.2, 9.9], "range": [2.0, 1.6, 1.4], "range_without_RPBE": [0.9, 0.7, 0.6]}}, "backward": {"rev-vdW-DF2_zero_point_change_to_the_top_eV": -0.01, "rev-vdW-DF2_prefactor_over_the_top_at_300_°C_per_s": "4.7e+12", "log10_rate_constant_per_s": {"rev-vdW-DF2": [1.6, 3.6, 4.9], "r²SCAN+rVV10": [0.1, 2.3, 3.9], "optB88-vdW": [1.3, 3.3, 4.7], "RPBE": [2.0, 3.9, 5.2], "range": [1.9, 1.6, 1.3], "range_without_RPBE": [1.5, 1.3, 1.0]}}}, "in_rev-vdW-DF2": {"apart": {"CCCCO*": "C to 3 Mo (×4); O to 1 Mo", "CCC*": "C to 3 Mo (×3)", "CO*": "C to 2 Mo; O to 1 Mo"}, "along_the_path": {"before": {"eV_against_the_top_on_the_structures_mesh": -0.6, "parting_C3–C4_Å": 1.41, "bonded": "C to 3 Mo (×4); O to 1 Mo"}, "top": {"eV_against_the_top_on_the_structures_mesh": 0.0, "parting_C3–C4_Å": 1.79, "bonded": "C to 3 Mo (×3); C to 2 Mo"}, "after": {"eV_against_the_top_on_the_structures_mesh": -0.82, "parting_C3–C4_Å": 2.97, "bonded": "C to 3 Mo (×4)"}}, "at_the_top": {"bonds_to_the_slab_Å": {"C1–Mo(s)": [2.07, 2.15, 2.2], "C2–Mo(s)": [2.2, 2.28, 2.47], "C3–Mo(s)": [2.14, 2.15, 2.23], "C4–Mo(s)": [2.07, 2.46]}, "own_bonds_Å": {"C1–C2": 1.39, "C2–C3": 1.4, "C3–C4": 1.79, "C4–O5": 1.19}, "bader_charge_e": -2.19, "bader_charges_e": {"C1": -0.71, "C2": -0.41, "C3": -0.62, "C4": 0.64, "O5": -1.08}, "work_function_eV": {"clean": 4.84, "with_it": 5.19}, "d_band_centre_of_the_bonded_atoms_when_clean_eV": -0.21, "largest_move_of_a_slab_atom_Å": 0.24, "wavenumbers_cm-1": "252i 84 190 253 279 330 357 395 417 508 531 605 1009 1316 1712", "structure_Å": "C1 0.00 0.00 1.37; C2 0.92 -1.02 1.56; C3 0.91 -2.42 1.43; C4 1.86 -3.87 1.88; O5 2.48 -3.93 2.89; Mo(s) -0.51 -1.66 0.01; Mo(s) -1.33 0.98 0.12; Mo(s) 1.48 0.87 0.08; Mo(s) 2.50 -1.69 0.05; Mo(s) 0.68 -4.16 0.20; Mo(s) 3.40 -4.31 0.02"}}, "run_times": ["a search for a fragment's poses with the learned potential PET-MAD (69 atoms): 260 s on 16 vCPUs (AMD EPYC).", "a search for a step's saddles with the learned potential PET-MAD (69 atoms): 421 s on 16 vCPUs (AMD EPYC).", "rev-vdW-DF2 search for a saddle and its ends in our DFT code, with the learned potential PET-MAD choosing the steps, 2 runs (69 atoms): 384 to 692 s each on 16 vCPUs (AMD EPYC).", "rev-vdW-DF2 relaxation of a slab in our DFT code (64 atoms): 29 s on 16 vCPUs (AMD EPYC).", "rev-vdW-DF2 single point on a slab in our DFT code, with a search for lower electronic states, 3 runs (64 to 69 atoms): 19 to 256 s each on 16 vCPUs (AMD EPYC).", "r²SCAN+rVV10 single point on a slab in our DFT code, with a search for lower electronic states, 2 runs (64 to 69 atoms): 123 to 134 s each on 16 vCPUs (AMD EPYC).", "optB88-vdW single point on a slab in our DFT code, with a search for lower electronic states, 2 runs (64 to 69 atoms): 37 to 62 s each on 16 vCPUs (AMD EPYC).", "RPBE single point on a slab in our DFT code, with a search for lower electronic states, 2 runs (64 to 69 atoms): 32 to 43 s each on 16 vCPUs (AMD EPYC).", "searches for saddles and their ends with a learned potential, and not DFT (69 atoms): 20 s on one shared H100.", "rev-vdW-DF2 force constants of an adsorbate by finite differences in our DFT code (69 atoms): 443 s on 16 vCPUs (AMD EPYC)."]}